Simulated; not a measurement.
{"formula": "C9H12Cu2N8O3", "space_group": "P-1", "property": "refractive index and optical absorption", "method": {"name": "r²SCAN+rVV10 by independent particles, moved to HSE06's gap, without excitons, local fields, phonons or spin–orbit coupling", "program": "dft", "known_error": "We have no test on magnets, and in our tests on 54 other crystals with direct gaps over 1.2 eV, it missed the refractive index measured below the gap by 3% on average."}, "notes": ["The onsets share the error of HSE06's gap. In our tests on nine magnetic oxides of copper, HSE06's gap was always wider than the measured one, by 1.4 eV on average.", "Coordinates of k are in the reciprocal axes of the conventional cell.", "The remaining notes are on the crystal's structure and ground state.", "r²SCAN binds monovalent Cu in oxides too weakly against divalent Cu and the metal, by about 0.1 eV for each Cu atom in our test against measurement. So it makes Cu₂O unstable against CuO and Cu, though the real one is stable.", "Without a U, the gap in r²SCAN+rVV10 of a compound with moments on an open d shell can be several times too narrow.", "r²SCAN+rVV10 can choose the wrong magnetic order, or give one to a crystal that really has none."], "caution": "Some of these results are doubtful; see the notes after them.", "values": {"refractive_index_at_long_wavelengths": 1.7, "electronic_permittivity": 2.88, "refractive_index_at_589_nm": 1.72, "refractive_index_at_589_nm_by_polarisation": {"at 41° from a": 1.61, "at 54° from c": 1.63, "at 50° from b": 1.91}, "birefringence_at_long_wavelengths": 0.278, "birefringence_at_589_nm": 0.3, "abbe_number": 36, "onset_of_direct_absorption_at_1_per_μm_eV": 4.0, "onset_above_band_gap_eV": 0.06, "onset_of_direct_absorption_at_10_per_μm_eV": 4.9, "direct_absorption_at_589_nm_per_μm": 0, "efficiency_of_an_ideal_solar_cell_0.5_μm_thick_by_direct_absorption_percent": 0.0}, "structure": {"cell": {"a": 7.957, "b": 8.503, "c": 10.562, "alpha": 75.62, "beta": 77.94, "gamma": 76.3}, "sites": [["Cu", "2i", 0.0175, 0.1275, 0.3394], ["Cu", "2i", 0.4193, 0.9771, 0.1619], ["C", "2i", -0.002, 0.7585, 0.1411], ["C", "2i", 0.0866, 0.8662, 0.1873], ["C", "2i", 0.1663, 0.577, 0.8846], ["C", "2i", 0.2061, 0.3654, 0.3428], ["C", "2i", 0.3249, 0.8191, 0.4768], ["C", "2i", 0.342, 0.2132, 0.3186], ["C", "2i", 0.3411, 0.318, 0.9318], ["C", "2i", 0.427, 0.3485, 0.6075], ["C", "2i", 0.5039, 0.2524, 0.2226], ["O", "2i", 0.0097, 0.9199, 0.2903], ["O", "2i", 0.2298, 0.897, 0.1179], ["O", "2i", 0.261, 0.1203, 0.2635], ["N", "2i", 0.0487, 0.3054, 0.4214], ["N", "2i", 0.0746, 0.6943, 0.8343], ["N", "2i", 0.2151, 0.8799, 0.5528], ["N", "2i", 0.2699, 0.462, 0.953], ["N", "2i", 0.3013, 0.4527, 0.6114], ["N", "2i", 0.4122, 0.1809, 0.9289], ["N", "2i", 0.3989, 0.9029, 0.8189], ["N", "2i", 0.4397, 0.7739, 0.3809], ["H", "2i", 0.0623, 0.6046, 0.5828], ["H", "2i", 0.0623, 0.256, 0.5181], ["H", "2i", 0.0999, 0.2911, 0.7803], ["H", "2i", 0.0668, 0.1667, 0.942], ["H", "2i", 0.0942, 0.6592, 0.1044], ["H", "2i", 0.1718, 0.4368, 0.2475], ["H", "2i", 0.2527, 0.4425, 0.3917], ["H", "2i", 0.3188, 0.9703, 0.7524], ["H", "2i", 0.3212, 0.8795, 0.9089], ["H", "2i", 0.3803, 0.1396, 0.414], ["H", "2i", 0.415, 0.6962, 0.7329], ["H", "2i", 0.4652, 0.3416, 0.1348]], "relaxed_in": "r²SCAN+rVV10", "starting_structure": "a measured one from the Crystallography Open Database"}, "ground_state": {"method": "r²SCAN+rVV10", "program": "dft", "energy_above_hull_meV_per_atom": 250, "magnetic_order": "ferrimagnetic"}, "notes_on_the_results": {"notes": ["Every transition is moved up by 2.25 eV, which makes the least direct gap 3.98 eV, as in HSE06. The band gap in HSE06 is 3.94 eV, and without a phonon or the flip of a spin nothing is absorbed between the two.", "The transition across r²SCAN+rVV10's least direct gap, at the zone-boundary point k = (0.5, 0.5, 0.5), is forbidden or nearly so: its Kane energy 2|p|²/m is under 0.01 eV. The first transition at that point whose mean Kane energy is 1 eV or more lies 2.57 eV higher.", "Some polarisation reaches 1 per μm at 3.98 eV, and at 4.43 eV all of them do, a spread of 0.45 eV. The first polarisation lies at 29° from a and the last at 22° from c, 79° apart. In between, the strongest absorption falls back to 0.30 per μm, at 4.20 eV.", "Up to 11 eV, the mean ε₂, smoothed by 0.1 eV, has 5 peaks, of which the lowest in energy and the most prominent are 0.48 at 4.4 eV, 0.85 at 5.0 eV, 1.1 at 6.6 eV and 4.3 at 8.4 eV.", "The shift exceeds the gap that it corrects, so the strength of the absorption near the edge is uncertain. Where that absorption is strong, the index is uncertain too, even at long wavelengths. In a magnet one shift for all transitions is crude, and those within an ion's own shell, which colour many such crystals, are missing. Local fields would lower the index and the absorption most for light polarised perpendicular to its chains.", "The remaining notes are on the crystal's structure and ground state.", "Its volume ends 8% smaller than in the measured structure from which it began. The calculation leaves out thermal and zero-point expansion.", "Its opposed Cu moments are equal, as in an antiferromagnet, and it counts as ferrimagnetic only because no symmetry relates their sites."]}, "run_times": {"this_property": ["HSE06 single point with band energies (68 atoms, 12 k-points, bands at 7 k-points, spin-polarised): 72 s on 32 vCPUs (AMD EPYC).", "r²SCAN+rVV10 single point with independent-particle optics (68 atoms, 72 k-points, 306 bands, k·p interpolation between the k-points, spin-polarised): 3.5 min on 16 vCPUs (AMD EPYC).", "r²SCAN+rVV10 single point with independent-particle optics (68 atoms, 72 k-points, 1 k-point for the optics, 88 empty bands, spin-polarised): 2.6 min on 16 vCPUs (AMD EPYC).", "Together these used 2.3 vCPU-hours."]}}